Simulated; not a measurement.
{"formula": "YSc2HfRh4", "space_group": "R-3m", "property": "optical response and colour of a metal", "method": {"name": "r²SCAN", "program": "dft", "known_error": "In our tests on 21 metals, its reflectance near 633 nm missed the measured one by 4 percentage points in the median, but by 19 to 28 in copper, TiN and AuAl₂, and in an earlier test by 38 in VN."}, "notes": ["The spectrum is that of independent particles, without local fields or spin–orbit coupling. The free electrons' damping isn't calculated, but taken as 0.1 eV. The transitions between bands are smeared by 0.1 eV, and their lifetimes, which would smooth peaks and dips, are left out.", "A reflectance is a flat surface's at normal incidence, and the colour is that of its mirror reflection in daylight. They and ε are means over polarisations. The film is free-standing and has that mean ε, and the sunlight is AM1.5G. The sphere is far smaller than the wavelength, and a value for a range is a mean over photon energy. The dip is the lowest clear local minimum from 390 to 750 nm, and its place is only rough.", "The lowest plasmon is taken as the first energy at which ε₁ rises through zero with an ε₂ under 2, or under 5 if that zero is sharp. The strongest peak of energy loss can lie far higher. Over 8 eV ε₁ often grazes zero, so the plasmon can be many eV wide, and another zero could have counted. Its energy hasn't been tested against measurement."], "structure": {"cell": {"a": 4.621, "c": 22.885}, "sites": [["Y", "3a", 0, 0, 0], ["Sc", "6c", 0, 0, 0.2486], ["Hf", "3b", 0, 0, 0.5], ["Rh", "6c", 0, 0, 0.1294], ["Rh", "6c", 0, 0, 0.3811]], "relaxed_in": "r²SCAN", "starting_structure": "a calculated one from the Alexandria database"}, "values": {"unscreened_plasma_energy_of_free_electrons_eV": 4.8, "least_unscreened_plasma_energy_over_polarisations_eV": 4.66, "polarisation_of_plasmon_and_onset": "none, as they are those of the mean ε", "lowest_plasmon_eV": 11.61, "interband_onset_eV": null, "reflectance_percent": {"450 nm": 33, "550 nm": 40, "633 nm": 51, "650 nm": 51}, "permittivity_at_633_nm": {"ε1": -2.8, "ε2": 12}, "dip_in_reflectance": {"wavelength_nm": 420, "reflectance_percent": 31}, "interband_ε2": {"0.5 eV": 59, "0.75 eV": 33, "1 eV": 24, "1.25 eV": 17, "1.5 eV": 13, "2 eV": 11, "3 eV": 7.4, "5 eV": 13}, "plasmonic_quality_−ε1/ε2_at_633_nm": 0.23, "colour_CIELAB": {"L*": 71, "a*": 7, "b*": 11, "C*": 13}, "sunlight_absorbed_by_an_opaque_piece_percent": 44, "daylight_through_a_10_nm_film_percent": 43, "width_of_hyperbolic_range_eV": 0.0, "absorption_of_a_small_sphere_in_water_um2_per_um3": {"400 to 700 nm": 20, "700 to 1350 nm": 7.7}, "mean_interband_ε2_from_800_to_2500_nm": 26}, "ground_state": {"method": "r²SCAN", "program": "dft", "energy_above_hull_meV_per_atom": 19, "magnetic_order": "none"}, "notes_on_the_results": {"notes": ["The free electrons' plasma energy is 4.80 eV (4.9 across c and 4.7 along c). The mean ε₁ first rises through zero at 2.27 eV, but with an ε₂ of 8.4 that is too damped to count as a plasmon. The lowest zero that is sharp, or has little loss, is the plasmon at 11.61 eV.", "Up to 8 eV, the mean ε₂ of the transitions between bands has a local peak of 19 at 4.3 eV. It is already over 1 at 0.3 eV, the lowest energy that is looked at, so no onset is given. A clear window, in which it stays under 1 just above the plasmon, is looked for only where the plasmon lies under 5 eV.", "Between 0.5 and 5 eV, a small sphere of it in water absorbs with its most prominent peak at 2.26 eV, where its cross-section for each volume is 25 μm² per μm³ and ε is 0.07 + 8.2i for the polarisation that absorbs most. By 5 eV that cross-section has risen further, to 42. The sphere's plasmon needs ε₁ near −3.5 and a small ε₂.", "From 2.26 eV to 2.32 eV, ε₁ is negative for one polarisation and positive for another. But to count as hyperbolic it has to be larger in size than ε₂ in both, and no such range is 0.05 eV wide. Within that stretch it comes nearest at 2.28 eV, where ε is 0.36 + 8.1i across c and −0.48 + 8.8i along c."]}, "run_times": {"this_property": ["r²SCAN single point with independent-particle optics (8 atoms, 500 k-points, 147 bands, k·p interpolation between the k-points): 94 s on 4 vCPUs (AMD EPYC)."]}}